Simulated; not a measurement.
{"formula": "ScTi", "space_group": "Amm2", "property": "a calculation that gave no result", "of": {"calculation": "magnetocrystalline anisotropy", "settings": {"functional": "r2SCAN", "self-consistent": false}}, "method": {"name": "magnetocrystalline anisotropy, for the crystal as relaxed in r²SCAN", "program": "dft"}, "notes": ["The remaining notes are on the crystal's structure and ground state.", "r²SCAN can give a metal moments that are too large, or that the real one lacks, and can choose the wrong order."], "structure": {"cell": {"a": 4.883, "b": 15.685, "c": 5.465}, "sites": [["Sc", "2a", 0, 0, 0], ["Sc", "4d", 0, 0.1966, 0.037], ["Sc", "4e", 0.5, 0.1898, 0.6772], ["Ti", "2b", 0.5, 0, 0.6722], ["Ti", "4d", 0, 0.0911, 0.5058], ["Ti", "4e", 0.5, 0.0926, 0.2032]], "relaxed_in": "r²SCAN", "starting_structure": "a calculated one from the Open Quantum Materials Database"}, "ground_state": {"method": "r²SCAN", "program": "dft", "energy_above_hull_meV_per_atom": 80, "magnetic_order": "ferrimagnetic", "kind_of_order_is_decided_in_this_method": false}, "notes_on_the_results": {"notes": ["The anisotropy is not settled, since the spins' response to spin–orbit coupling comes out unstable. An unstable response may be the method's fault, or the calculated collinear order may be no minimum.", "The remaining notes are on the crystal's structure and ground state.", "Another structure of this formula, one from OQMD in space group Pbcm, lies 25 meV per atom below the crystal."]}, "run_times": {"this_calculation": ["r²SCAN single point with force-theorem magnetic anisotropy, stopped by an error, 3 runs (10 atoms, 192 k-points, spin-polarised): 1.8 to 4.7 min each on 16 vCPUs (Intel Xeon), summing to 8.5 min."]}}